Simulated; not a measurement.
{"material": "amorphous SiO₂/largely crystalline HfO₂ with an oxide layer of P, at 3.6×10¹⁴ cations/cm²", "family": "thinner and thicker dipole layers between amorphous silica and largely crystalline hafnia", "design": {"dopant": "P", "codopant": null, "share": 50, "cations": 4}, "added_cations_1e14_per_cm2": {"P": 3.63}, "method": "Learned potentials made this structure. NEP89 quenched the two films, and PET-MAD relaxed them, and then, with every mass set to 25 u, melted the middle of the stack at 5000 K, held it at 3200 K for 4.5 ps, cooled it to 1400 K in 9 ps and then to 100 K, and relaxed it. r²SCAN at 500 eV (PAW, Γ point, dipole correction) then relaxed it for up to 12 steps, towards 0.12 eV/Å. Atoms tagged 0 stayed where the potentials put them, and those tagged 2 moved as one body. The undoped stacks' and crystalline oxides' values were calculated beforehand in the DFT code, with the same PAW files. A threshold shift is the vacuum step of a blank, which is the same stack with a layer of HfO₂, less this stack's. In trials with P alone, at eight cations a cell, no chain of bonds joined the silica to the hafnia in 3 of 16 cells. The shift of such a cell is that of two separate faces with the oxide between them, and not of a bonded gate stack. The blank's layer has as many cations as this one. What HSE06 adds to the blank is taken from a blank with eight. No cell was tested for whether bonds still join the silica to the hafnia.", "check_against_measurements": "At this dose the method failed its check. With La, Al and Y, mean shifts from the blank were 0.165 V off, where predicting no shift gives 0.166, though the three came out in the measured order. From the stack with no layer, which wasn't the check's zero, they were 0.05 V off. The measured values were interpolated or scaled from other doses, and the other elements and quantities are unchecked at this one. No measured shift was compared for P.", "limits": "There is no silicon channel, gate metal or fixed charge, and the layer was put at the interface by hand. The potentials have no explicit long-range electrostatics. PET-MAD's energies favour large dipoles more than r²SCAN's do, so it probably exaggerates differences between layers. The slab's free faces can set its gap. The melt's height is fixed by an assumed volume for each oxide, which the added thickness mostly repeats.", "note": "This is one small glass. Its step scatters from glass to glass by 0.6 to 1.2 V, depending on the layer, so only the mean of many is a prediction. A state's shares are as the DFT code divides it among the atoms, and another division would give other shares.", "zero_of_the_shifts": "The blank only adds HfO₂ to HfO₂, which should shift nothing, yet its vacuum step lies 0.21 ± 0.05 V from that of the stack with no layer, for an unknown cause. So the zero of these shifts is unsure by about that much, and those from the blank were mostly more negative than the measured ones.", "threshold_shift_of_all_cells_V": {"mean": -0.43, "standard_error": 0.091, "cells": 123, "mean_from_the_stack_with_no_layer": -0.207}, "r2SCAN": {"vacuum_step_hafnia_less_silica_eV": -0.623, "slab_gap_eV": 4.06, "highest_filled_state_shares": {"O": 0.95, "Si": 0.0, "Hf": 0.05, "P": 0.0}, "lowest_empty_state_shares": {"O": 0.41, "Si": 0.0, "Hf": 0.58, "P": 0.01}, "threshold_shift_V": -0.46, "largest_force_left_eV_per_angstrom": 0.07, "dopants": {"P": {"effective_coordination_number": 3.88, "oxygen_bond_angstrom": 1.538, "share_of_its_oxygens_on_Si": 0.2, "share_of_its_oxygens_on_Hf": 0.67}}, "Si_O_Si_bridges": 46, "oxygens_on_one_Si": 4, "O_O_bonds": 0}, "structure_from_the_learned_potentials": {"cell_angstrom": [10.5, 10.5, 29.0], "elements": "O O Si Si Si Si O Si O O O Si O O O O O O O O Si Si Si Si O O O O O O O Si O O O O O O Si O Si O O O Si Si Si Si O O Si Si Si O O O Si O O O O O O Si Si Si O O O O O O Hf O O O Hf O Hf O O Hf Hf O Hf O O O O Hf O Hf Hf O O O O O O O O O O O O O O O O Hf O O Hf Hf O Hf O O O O Hf Hf Hf O Hf Hf Hf Hf O O O O O O Hf O O O O Hf Hf O O Hf O O O P O O P O P O O P O O", "tags": "01000011111001110101001001000010001001101101101111101111101100010011000011211122222122212221112211222121211111121222211212121221121122211211212111111111111111", "positions_angstrom": [[1.488, 1.186, 7.207], [3.44, 1.446, 10.049], [5.208, 3.607, 6.551], [2.001, 6.512, 8.772], [0.108, 1.765, 7.901], [2.524, 10.424, 6.981], [9.646, 2.935, 11.51], [7.285, 1.668, 14.132], [3.097, 3.265, 11.81], [3.454, 0.613, 12.49], [6.85, 2.63, 12.904], [10.142, 4.735, 8.201], [2.964, 9.984, 8.5], [9.495, 8.122, 10.565], [4.692, 9.715, 10.564], [7.808, 0.321, 13.397], [0.076, 7.246, 5.407], [7.281, 8.282, 13.971], [6.92, 10.474, 6.419], [5.477, 9.734, 13.095], [5.449, 0.636, 6.753], [6.545, 5.991, 6.692], [3.903, 4.678, 11.682], [3.738, 6.014, 6.416], [5.057, 3.62, 8.167], [6.483, 3.763, 10.336], [7.717, 6.801, 5.936], [5.443, 2.107, 6.074], [2.614, 6.814, 5.583], [1.752, 9.341, 6.049], [2.377, 7.229, 10.138], [5.653, 4.68, 9.23], [9.348, 0.839, 7.392], [1.266, 7.563, 7.775], [7.362, 9.22, 11.337], [9.539, 5.99, 7.38], [3.376, 6.123, 8.001], [3.5, 8.348, 12.359], [9.277, 4.48, 11.102], [9.103, 8.836, 6.522], [4.227, 9.744, 12.124], [0.369, 1.893, 9.445], [10.342, 3.314, 7.421], [8.361, 2.183, 15.176], [6.636, 3.939, 11.975], [9.23, 7.217, 6.336], [2.767, 1.71, 11.506], [7.029, 9.511, 12.895], [4.393, 5.15, 10.188], [9.154, 4.497, 9.484], [10.316, 1.578, 10.908], [4.172, 0.146, 9.378], [2.501, 7.271, 11.744], [7.976, 4.85, 12.009], [10.26, 5.718, 11.509], [1.081, 7.824, 12.233], [10.127, 7.3, 11.832], [7.96, 9.428, 8.616], [1.19, 1.343, 11.721], [9.328, 0.292, 10.681], [6.523, 4.466, 6.125], [3.907, 4.44, 5.988], [3.986, 0.092, 6.233], [8.532, 9.422, 10.214], [1.427, 7.761, 6.159], [8.323, 10.082, 7.19], [5.276, 4.602, 12.536], [2.908, 5.803, 12.266], [5.176, 6.732, 6.225], [1.083, 5.178, 8.812], [6.45, 5.825, 8.343], [5.37, 0.556, 8.372], [7.425, 1.436, 19.401], [5.629, 6.072, 15.241], [7.551, 4.298, 21.771], [5.558, 8.269, 16.611], [5.962, 4.192, 18.05], [9.356, 5.915, 19.564], [7.551, 8.078, 23.15], [0.556, 6.832, 21.568], [4.051, 4.303, 21.78], [5.802, 5.414, 22.054], [4.049, 8.081, 23.155], [0.277, 3.209, 18.448], [5.801, 0.17, 22.062], [0.551, 4.302, 21.78], [9.301, 1.532, 23.542], [7.883, 2.782, 17.986], [2.3, 1.537, 23.55], [4.051, 2.833, 23.174], [5.801, 1.534, 23.54], [2.122, 8.102, 17.05], [7.508, 6.729, 19.45], [3.84, 3.687, 18.246], [2.301, 9.23, 23.586], [2.301, 3.982, 23.593], [5.863, 8.089, 19.529], [8.766, 6.886, 15.604], [9.297, 3.978, 23.592], [0.554, 9.556, 21.77], [4.043, 1.584, 21.587], [8.353, 8.012, 18.184], [2.3, 6.787, 23.533], [4.67, 6.106, 17.577], [7.55, 1.58, 21.585], [7.364, 10.436, 17.926], [1.371, 6.139, 17.535], [5.752, 5.516, 19.881], [7.433, 5.526, 17.848], [1.992, 4.356, 18.539], [4.88, 0.882, 17.333], [4.039, 6.832, 21.569], [9.149, 9.605, 17.211], [0.553, 8.08, 23.154], [5.803, 9.226, 23.581], [2.301, 0.176, 22.067], [7.551, 9.552, 21.763], [0.161, 8.289, 17.325], [9.168, 9.29, 15.201], [4.049, 9.557, 21.77], [5.581, 9.52, 18.195], [0.551, 2.833, 23.174], [3.855, 1.912, 19.473], [9.302, 6.782, 23.522], [0.692, 1.47, 19.45], [9.301, 5.413, 22.054], [2.301, 5.42, 22.058], [4.173, 6.851, 19.509], [5.619, 0.323, 19.856], [5.804, 3.979, 23.592], [5.874, 1.163, 14.964], [2.358, 0.386, 19.954], [5.799, 6.785, 23.52], [0.553, 1.584, 21.587], [7.551, 2.831, 23.17], [2.543, 5.693, 19.896], [9.283, 0.701, 19.991], [9.3, 9.223, 23.58], [2.208, 2.938, 20.025], [9.695, 6.274, 17.51], [9.302, 0.17, 22.063], [2.322, 1.567, 17.785], [7.549, 6.826, 21.566], [9.558, 2.718, 16.733], [3.461, 1.691, 15.527], [9.419, 7.574, 13.275], [0.976, 1.926, 15.712], [4.952, 1.75, 16.056], [9.804, 4.604, 16.482], [3.445, 8.483, 18.475], [2.112, 1.147, 16.321], [3.43, 7.32, 15.769], [8.679, 7.96, 14.578], [10.124, 0.763, 17.639], [2.12, 10.113, 16.226], [4.892, 6.905, 16.184], [5.823, 2.792, 19.51], [5.464, 3.141, 16.313]]}, "structure_after_r2SCAN": {"cell_angstrom": [10.5, 10.5, 29.0], "elements": "O O Si Si Si Si O Si O O O Si O O O O O O O O Si Si Si Si O O O O O O O Si O O O O O O Si O Si O O O Si Si Si Si O O Si Si Si O O O Si O O O O O O Si Si Si O O O O O O Hf O O O Hf O Hf O O Hf Hf O Hf O O O O Hf O Hf Hf O O O O O O O O O O O O O O O O Hf O O Hf Hf O Hf O O O O Hf Hf Hf O Hf Hf Hf Hf O O O O O O Hf O O O O Hf Hf O O Hf O O O P O O P O P O O P O O", "tags": "01000011111001110101001001000010001001101101101111101111101100010011000011211122222122212221112211222121211111121222211212121221121122211211212111111111111111", "positions_angstrom": [[1.488, 1.186, 7.207], [3.446, 1.44, 10.058], [5.208, 3.607, 6.551], [2.001, 6.512, 8.772], [0.108, 1.765, 7.901], [2.524, 10.424, 6.981], [9.66, 2.952, 11.495], [7.527, 1.68, 13.977], [3.115, 3.238, 11.83], [3.43, 0.563, 12.48], [6.97, 2.649, 12.811], [10.142, 4.735, 8.201], [2.964, 9.984, 8.5], [9.603, 8.15, 10.467], [4.704, 9.707, 10.546], [7.948, 0.332, 13.184], [0.076, 7.246, 5.407], [7.327, 8.353, 13.919], [6.92, 10.474, 6.419], [5.539, 9.805, 13.036], [5.449, 0.636, 6.753], [6.545, 5.991, 6.692], [3.923, 4.645, 11.691], [3.738, 6.014, 6.416], [5.057, 3.62, 8.167], [6.511, 3.777, 10.31], [7.717, 6.801, 5.936], [5.443, 2.107, 6.074], [2.614, 6.814, 5.583], [1.752, 9.341, 6.049], [2.392, 7.221, 10.139], [5.653, 4.68, 9.23], [9.348, 0.839, 7.392], [1.266, 7.563, 7.775], [7.398, 9.144, 11.269], [9.539, 5.99, 7.38], [3.376, 6.123, 8.001], [3.577, 8.311, 12.349], [9.299, 4.496, 11.079], [9.103, 8.836, 6.522], [4.259, 9.731, 12.11], [0.372, 1.897, 9.442], [10.342, 3.314, 7.421], [8.676, 2.201, 14.929], [6.68, 3.969, 11.941], [9.23, 7.217, 6.336], [2.768, 1.69, 11.516], [7.081, 9.536, 12.807], [4.393, 5.125, 10.192], [9.144, 4.493, 9.465], [10.316, 1.583, 10.904], [4.172, 0.146, 9.378], [2.551, 7.25, 11.747], [8.0, 4.91, 11.963], [10.317, 5.72, 11.429], [1.13, 7.801, 12.24], [10.192, 7.305, 11.74], [7.96, 9.428, 8.616], [1.188, 1.339, 11.714], [9.33, 0.301, 10.653], [6.523, 4.466, 6.125], [3.907, 4.44, 5.988], [3.986, 0.092, 6.233], [8.574, 9.414, 10.181], [1.427, 7.761, 6.159], [8.323, 10.082, 7.19], [5.306, 4.57, 12.526], [2.935, 5.78, 12.267], [5.176, 6.732, 6.225], [1.083, 5.178, 8.812], [6.45, 5.825, 8.343], [5.37, 0.556, 8.372], [7.755, 1.528, 19.117], [5.938, 6.153, 14.988], [7.884, 4.414, 21.496], [5.87, 8.358, 16.364], [6.281, 4.313, 17.788], [9.682, 5.989, 19.308], [7.885, 8.195, 22.874], [0.889, 6.949, 21.293], [4.384, 4.42, 21.505], [6.135, 5.531, 21.779], [4.382, 8.198, 22.88], [0.582, 3.307, 18.179], [6.135, 0.287, 21.787], [0.884, 4.419, 21.505], [9.634, 1.649, 23.267], [8.234, 2.862, 17.707], [2.633, 1.654, 23.275], [4.384, 2.95, 22.898], [6.134, 1.651, 23.265], [2.425, 8.175, 16.757], [7.838, 6.836, 19.198], [4.166, 3.796, 17.984], [2.634, 9.346, 23.311], [2.634, 4.099, 23.318], [6.179, 8.19, 19.243], [8.89, 6.956, 15.466], [9.631, 4.095, 23.316], [0.887, 9.673, 21.495], [4.377, 1.701, 21.312], [8.735, 8.137, 18.014], [2.633, 6.904, 23.258], [4.987, 6.197, 17.315], [7.883, 1.697, 21.31], [7.651, 10.52, 17.636], [1.696, 6.235, 17.284], [6.069, 5.623, 19.608], [7.772, 5.63, 17.604], [2.316, 4.447, 18.278], [5.131, 1.034, 17.176], [4.372, 6.949, 21.294], [9.458, 9.699, 16.967], [0.886, 8.196, 22.88], [6.136, 9.342, 23.306], [2.634, 0.292, 21.792], [7.884, 9.669, 21.488], [0.45, 8.347, 16.905], [9.309, 9.352, 14.97], [4.382, 9.674, 21.495], [5.864, 9.627, 17.944], [0.884, 2.95, 22.899], [4.19, 2.025, 19.214], [9.635, 6.899, 23.247], [1.019, 1.571, 19.171], [9.634, 5.53, 21.779], [2.634, 5.536, 21.784], [4.484, 6.954, 19.244], [5.954, 0.425, 19.596], [6.137, 4.096, 23.317], [6.182, 1.154, 14.869], [2.696, 0.497, 19.664], [6.132, 6.902, 23.245], [0.886, 1.701, 21.312], [7.884, 2.948, 22.895], [2.873, 5.788, 19.628], [9.606, 0.783, 19.7], [9.633, 9.34, 23.305], [2.524, 3.042, 19.749], [10.012, 6.355, 17.259], [9.636, 0.286, 21.788], [2.601, 1.711, 17.5], [7.882, 6.943, 21.291], [9.897, 2.818, 16.457], [3.774, 1.8, 15.28], [9.373, 7.576, 13.098], [1.282, 2.009, 15.401], [5.236, 1.85, 15.866], [10.135, 4.704, 16.182], [3.73, 8.557, 18.196], [2.409, 1.249, 16.049], [3.749, 7.41, 15.49], [8.751, 8.015, 14.44], [10.462, 0.841, 17.354], [2.45, 10.219, 15.966], [5.206, 6.997, 15.927], [6.165, 2.898, 19.225], [5.776, 3.24, 16.052]]}, "run_times": ["melt and quench of 2 cells with the learned potential PET-MAD, 64 runs (158 atoms): 2,179 to 6,415 s each on 4 vCPUs (AMD EPYC, Intel Xeon).", "r²SCAN relaxation, 128 runs (158 atoms): 103 to 735 s each on 16 vCPUs (AMD EPYC, Intel Xeon).", "HSE06 single point, 4 runs (158 atoms): 361 to 470 s each on 16 vCPUs (AMD EPYC)."]}